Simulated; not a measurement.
{"series": "Gases in amorphous TiSi₂O₆", "what_changes": "the gas", "about": "These values are gathered from the members' own records, and the series may have further members that aren't given here. A pair of members is compared in the methods that have both. The methods disagree on it if two put it in opposite orders, each by more than any stated margin, and it's otherwise too close to tell if one is within that margin. Signs are counted likewise. A percentage is null where the mean size is within the margin. Agreement between methods doesn't show that they're right.", "quantities": [{"quantity": "the energy of solution at the lowest site, above the free gas, in eV", "methods_and_checks": ["Plane-wave PAW DFT in VASP 6.6.1, at Γ, as medians over up to five periodic amorphous cells of about 100 to 150 atoms, each with one whole, neutral molecule or atom of the gas. The cells were quenched by a learned potential, or built by bond switching with an assumed chemistry, and then relaxed by DFT. A learned potential proposed the sites and paths, with N₂ standing in for O₂ and NO, and r²SCAN+rVV10 converged those that decide. The other methods are single points at its structures, and r²SCAN alone lacks long-range dispersion. There is no zero-point or thermal term. Only the whole gas is followed. One that reacts with a film may be held more tightly, or pass through in another form, which these values leave out. r²SCAN+rVV10's medians, with zero-point energy, were compared with measurements by marks that were set beforehand. For He, Ne, H₂, O₂, Ar and N₂ in plain, melt-quenched amorphous SiO₂ they're 0.07 eV from silica glass's heats of solution on average, and five bind too strongly. That passes the mark of 0.1 eV, but is 64% of their mean size, so it shows little more than that they're small. SiO₂ of ordinary density that was built by bond switching does the same. No other member was checked."], "members": [{"member": "He", "note": "In 5 of 5 cells, r²SCAN+rVV10 gives -0.05, -0.04, -0.04, -0.05 and -0.04. Doubts: the film settled round the gas.", "r²SCAN+rVV10": -0.04, "rev-vdW-DF2": -0.05, "PBE0-D3(BJ)": -0.06, "r²SCAN": 0.0}, {"member": "Ne", "note": "In 5 of 5 cells, r²SCAN+rVV10 gives -0.18, -0.15, -0.15, -0.15 and -0.16. Doubts: the film settled round the gas.", "r²SCAN+rVV10": -0.15, "rev-vdW-DF2": -0.1, "PBE0-D3(BJ)": -0.1, "r²SCAN": -0.07}, {"member": "Ar", "note": "In 5 of 5 cells, r²SCAN+rVV10 gives -0.27, -0.26, -0.04, -0.28 and -0.28. Doubts: the film settled round the gas.", "r²SCAN+rVV10": -0.27, "rev-vdW-DF2": -0.22, "PBE0-D3(BJ)": -0.23, "r²SCAN": -0.06}, {"member": "Kr", "note": "In 5 of 5 cells, r²SCAN+rVV10 gives -0.28, -0.28, 0.12, -0.31 and -0.33. Doubts: the film settled round the gas.", "r²SCAN+rVV10": -0.28, "rev-vdW-DF2": -0.21, "PBE0-D3(BJ)": -0.26, "r²SCAN": -0.02}, {"member": "Xe", "note": "In 5 of 5 cells, r²SCAN+rVV10 gives -0.20, -0.25, 0.48, -0.25 and -0.34. Doubts: the film settled round the gas.", "r²SCAN+rVV10": -0.25, "rev-vdW-DF2": -0.14, "PBE0-D3(BJ)": -0.23, "r²SCAN": 0.14}, {"member": "H₂", "note": "In 5 of 5 cells, r²SCAN+rVV10 gives -0.14, -0.13, -0.19, -0.14 and -0.15. Doubts: the film settled round the gas.", "r²SCAN+rVV10": -0.14, "rev-vdW-DF2": -0.14, "PBE0-D3(BJ)": -0.17, "r²SCAN": -0.05}, {"member": "H₂O", "note": "In 5 of 5 cells, r²SCAN+rVV10 gives -0.91, -1.11, -1.43, -1.13 and -1.58.", "r²SCAN+rVV10": -1.13, "rev-vdW-DF2": -0.95, "PBE0-D3(BJ)": -1.03, "r²SCAN": -0.9}, {"member": "NH₃", "note": "In 5 of 5 cells, r²SCAN+rVV10 gives -1.08, -1.26, -1.38, -1.10 and -1.67. Doubts: the film settled round the gas.", "r²SCAN+rVV10": -1.26, "rev-vdW-DF2": -1.18, "PBE0-D3(BJ)": -1.09, "r²SCAN": -1.01}, {"member": "CH₄", "note": "In 5 of 5 cells, r²SCAN+rVV10 gives -0.33, -0.31, 0.00, -0.34 and -0.39. Doubts: the film settled round the gas.", "r²SCAN+rVV10": -0.33, "rev-vdW-DF2": -0.27, "PBE0-D3(BJ)": -0.33, "r²SCAN": -0.05}, {"member": "CO", "note": "In 5 of 5 cells, r²SCAN+rVV10 gives -0.33, -0.41, -0.46, -0.33 and -0.56. Doubts: the film settled round the gas.", "r²SCAN+rVV10": -0.41, "rev-vdW-DF2": -0.33, "PBE0-D3(BJ)": -0.34, "r²SCAN": -0.15}, {"member": "N₂", "note": "In 5 of 5 cells, r²SCAN+rVV10 gives -0.28, -0.31, -0.22, -0.30 and -0.38.", "r²SCAN+rVV10": -0.3, "rev-vdW-DF2": -0.25, "PBE0-D3(BJ)": -0.28, "r²SCAN": -0.07}, {"member": "NO", "note": "In 5 of 5 cells, r²SCAN+rVV10 gives -0.38, -0.45, -0.50, -0.39 and -0.56. Doubts: the film settled round the gas.", "r²SCAN+rVV10": -0.45, "rev-vdW-DF2": -0.38, "PBE0-D3(BJ)": -0.3, "r²SCAN": -0.22}, {"member": "O₂", "note": "In 5 of 5 cells, r²SCAN+rVV10 gives -0.32, -0.34, -0.26, -0.32 and -0.34.", "r²SCAN+rVV10": -0.32, "rev-vdW-DF2": -0.27, "PBE0-D3(BJ)": -0.23, "r²SCAN": -0.1}, {"member": "HCl", "note": "In 5 of 5 cells, r²SCAN+rVV10 gives -0.44, -0.53, -0.29, -0.46 and -0.58. Doubts: the gas sometimes reacted with the film in DFT; the film settled round the gas.", "r²SCAN+rVV10": -0.46, "rev-vdW-DF2": -0.42, "PBE0-D3(BJ)": -0.41, "r²SCAN": -0.2}, {"member": "CO₂", "note": "In 5 of 5 cells, r²SCAN+rVV10 gives -0.47, -0.55, -0.38, -0.52 and -0.62. Doubts: the gas sometimes reacted with the film in the learned potential; the film settled round the gas.", "r²SCAN+rVV10": -0.52, "rev-vdW-DF2": -0.42, "PBE0-D3(BJ)": -0.47, "r²SCAN": -0.2}, {"member": "Cl₂", "note": "In 5 of 5 cells, r²SCAN+rVV10 gives -0.45, -0.63, -0.03, -0.57 and -0.71. Doubts: the gas sometimes reacted with the film in the learned potential; the film settled round the gas.", "r²SCAN+rVV10": -0.57, "rev-vdW-DF2": -0.47, "PBE0-D3(BJ)": -0.52, "r²SCAN": -0.11}], "agreement": {"margin": 0.05, "all methods but r²SCAN": {"on_each_member's_sign": {"agree": 15, "disagree": 0, "too_close_to_tell": 1}, "on_each_pair's_order": {"agree": 91, "disagree": 0, "too_close_to_tell": 29}}, "all methods": {"on_each_member's_sign": {"agree": 11, "disagree": 1, "too_close_to_tell": 4}, "on_each_pair's_order": {"agree": 69, "disagree": 5, "too_close_to_tell": 46}}, "rev-vdW-DF2 against r²SCAN+rVV10": {"on_each_member's_sign": {"agree": 15, "disagree": 0, "too_close_to_tell": 1}, "on_each_pair's_order": {"agree": 96, "disagree": 0, "too_close_to_tell": 24}, "mean_difference": 0.0675, "mean_absolute_difference_as_percent_of_the_mean_size": 16.0, "mean_absolute_difference_in_changes_between_members_as_percent_of_their_mean_size": 14.3}, "PBE0-D3(BJ) against r²SCAN+rVV10": {"on_each_member's_sign": {"agree": 15, "disagree": 0, "too_close_to_tell": 1}, "on_each_pair's_order": {"agree": 97, "disagree": 0, "too_close_to_tell": 23}, "mean_difference": 0.0519, "mean_absolute_difference_as_percent_of_the_mean_size": 13.5, "mean_absolute_difference_in_changes_between_members_as_percent_of_their_mean_size": 18.3}, "r²SCAN against r²SCAN+rVV10": {"on_each_member's_sign": {"agree": 11, "disagree": 1, "too_close_to_tell": 4}, "on_each_pair's_order": {"agree": 75, "disagree": 5, "too_close_to_tell": 40}, "mean_difference": 0.238, "mean_absolute_difference_as_percent_of_the_mean_size": 55.4, "mean_absolute_difference_in_changes_between_members_as_percent_of_their_mean_size": 34.4}}}, {"quantity": "the barrier to permeation, which is the highest energy on the lowest endless path minus the free gas's, in eV", "methods_and_checks": ["Plane-wave PAW DFT in VASP 6.6.1, at Γ, as medians over up to five periodic amorphous cells of about 100 to 150 atoms, each with one whole, neutral molecule or atom of the gas. The cells were quenched by a learned potential, or built by bond switching with an assumed chemistry, and then relaxed by DFT. A learned potential proposed the sites and paths, with N₂ standing in for O₂ and NO, and r²SCAN+rVV10 converged those that decide. The other methods are single points at its structures, and r²SCAN alone lacks long-range dispersion. There is no zero-point or thermal term. Only the whole gas is followed. One that reacts with a film may be held more tightly, or pass through in another form, which these values leave out. r²SCAN+rVV10's medians, with zero-point energy, were compared with measurements by marks that were set beforehand. Plain, melt-quenched amorphous SiO₂ passes, against silica glass. For He, Ne, H₂, O₂, Ar and N₂ the barriers to diffusion are off by 0.11 eV (14%) on average, and the permeabilities, at 200 to 1,000 °C, by a factor of 5. With Kr too, the permeabilities' activation energies are off by 0.16 eV (19%). Ar's barriers are too high, and O₂'s and N₂'s too low. SiO₂ of ordinary density that was built by bond switching is too open: its permeabilities are about 30 times too high, and their activation energies just miss their mark of 25%. A looser set of four barriers to diffusion, whose real films may differ from these cells, is off by 44%, and misses its mark of 35%. He's in amorphous ZrSiO₄ is within 1%, and water's is too low by under 10% in SiO₂ and by about a quarter in porous SiCOH, but H₂'s in hydrogenated carbon is six times too high. Against membranes that probably have pores or defects, with no mark, the activation energies of He and H₂ in SiC:H are six to eight times too high, and in the most methylated SiCOH, He's is about 20% too high and CO₂'s a third of the measured one. So a deposited film may pass a gas far more easily than these cells do. No other member was checked."], "members": [{"member": "He", "note": "In 5 of 5 cells, r²SCAN+rVV10 gives 0.26, 0.25, 0.25, 0.27 and 0.22. Doubts: the film settled round the gas.", "r²SCAN+rVV10": 0.25, "rev-vdW-DF2": 0.32, "PBE0-D3(BJ)": 0.25, "r²SCAN": 0.3}, {"member": "Ne", "note": "In 5 of 5 cells, r²SCAN+rVV10 gives 0.34, 0.36, 0.39, 0.43 and 0.29. Doubts: the film settled round the gas.", "r²SCAN+rVV10": 0.36, "rev-vdW-DF2": 0.53, "PBE0-D3(BJ)": 0.49, "r²SCAN": 0.47}, {"member": "Ar", "note": "In 5 of 5 cells, r²SCAN+rVV10 gives 1.30, 1.15, 1.45, 1.48 and 1.20. Doubts: the film settled round the gas.", "r²SCAN+rVV10": 1.3, "rev-vdW-DF2": 1.41, "PBE0-D3(BJ)": 1.43, "r²SCAN": 1.56}, {"member": "Kr", "note": "In 5 of 5 cells, r²SCAN+rVV10 gives 1.97, 1.70, 2.04, 2.00 and 1.76. Doubts: the film settled round the gas.", "r²SCAN+rVV10": 1.97, "rev-vdW-DF2": 2.0, "PBE0-D3(BJ)": 2.03, "r²SCAN": 2.29}, {"member": "Xe", "note": "In 5 of 5 cells, r²SCAN+rVV10 gives 3.21, 2.25, 2.90, 2.71 and 2.59. Doubts: the film settled round the gas.", "r²SCAN+rVV10": 2.71, "rev-vdW-DF2": 2.71, "PBE0-D3(BJ)": 2.67, "r²SCAN": 3.13}, {"member": "H₂", "note": "In 5 of 5 cells, r²SCAN+rVV10 gives 0.33, 0.35, 0.34, 0.42 and 0.32. Doubts: the film settled round the gas.", "r²SCAN+rVV10": 0.34, "rev-vdW-DF2": 0.43, "PBE0-D3(BJ)": 0.32, "r²SCAN": 0.44}, {"member": "H₂O", "note": "In 5 of 5 cells, r²SCAN+rVV10 gives 0.27, -0.18, -0.10, 0.05 and 0.20. Doubts: a cell's value may be too low; a lower path may have been missed.", "r²SCAN+rVV10": 0.05, "rev-vdW-DF2": 0.25, "PBE0-D3(BJ)": 0.19, "r²SCAN": 0.27}, {"member": "NH₃", "note": "In 5 of 5 cells, r²SCAN+rVV10 gives 0.29, 0.03, 0.32, 0.31 and 0.66. Doubts: a cell's value may be too low; a lower path may have been missed; the film settled round the gas.", "r²SCAN+rVV10": 0.31, "rev-vdW-DF2": 0.48, "PBE0-D3(BJ)": 0.35, "r²SCAN": 0.56}, {"member": "CH₄", "note": "In 5 of 5 cells, r²SCAN+rVV10 gives 1.84, 1.42, 1.86, 1.80 and 1.51. Doubts: a lower path may have been missed; the film settled round the gas.", "r²SCAN+rVV10": 1.8, "rev-vdW-DF2": 1.91, "PBE0-D3(BJ)": 1.79, "r²SCAN": 2.11}, {"member": "CO", "note": "In 5 of 5 cells, r²SCAN+rVV10 gives 0.92, 0.75, 1.07, 0.96 and 0.84. Doubts: the film settled round the gas.", "r²SCAN+rVV10": 0.92, "rev-vdW-DF2": 1.08, "PBE0-D3(BJ)": 1.02, "r²SCAN": 1.21}, {"member": "N₂", "note": "In 5 of 5 cells, r²SCAN+rVV10 gives 1.03, 0.93, 1.18, 1.13 and 0.97.", "r²SCAN+rVV10": 1.03, "rev-vdW-DF2": 1.19, "PBE0-D3(BJ)": 1.17, "r²SCAN": 1.33}, {"member": "NO", "note": "In 5 of 5 cells, r²SCAN+rVV10 gives 0.68, 0.53, 0.77, 0.67 and 0.59. Doubts: the film settled round the gas.", "r²SCAN+rVV10": 0.67, "rev-vdW-DF2": 0.82, "PBE0-D3(BJ)": 0.88, "r²SCAN": 0.95}, {"member": "O₂", "note": "In 5 of 5 cells, r²SCAN+rVV10 gives 0.68, 0.53, 0.74, 0.73 and 0.58.", "r²SCAN+rVV10": 0.68, "rev-vdW-DF2": 0.85, "PBE0-D3(BJ)": 0.91, "r²SCAN": 0.95}, {"member": "HCl", "note": "In 5 of 5 cells, r²SCAN+rVV10 gives 1.37, 1.03, 2.26, 1.51 and 1.24. Doubts: the gas sometimes reacted with the film in DFT; the film settled round the gas.", "r²SCAN+rVV10": 1.37, "rev-vdW-DF2": 1.43, "PBE0-D3(BJ)": 1.47, "r²SCAN": 1.7}, {"member": "CO₂", "note": "In 5 of 5 cells, r²SCAN+rVV10 gives 0.96, 0.69, 1.10, 0.74 and 0.81. Doubts: the gas sometimes reacted with the film in the learned potential; the film settled round the gas.", "r²SCAN+rVV10": 0.81, "rev-vdW-DF2": 1.1, "PBE0-D3(BJ)": 1.03, "r²SCAN": 1.19}, {"member": "Cl₂", "note": "In 5 of 5 cells, r²SCAN+rVV10 gives 1.96, 1.40, 2.12, 1.77 and 1.63. Doubts: the gas sometimes reacted with the film in the learned potential; the film settled round the gas; a lower path may have been missed.", "r²SCAN+rVV10": 1.77, "rev-vdW-DF2": 1.91, "PBE0-D3(BJ)": 1.89, "r²SCAN": 2.28}], "agreement": {"margin": 0.05, "all methods but r²SCAN": {"on_each_member's_sign": {"agree": 15, "disagree": 0, "too_close_to_tell": 1}, "on_each_pair's_order": {"agree": 113, "disagree": 0, "too_close_to_tell": 7}}, "all methods": {"on_each_member's_sign": {"agree": 15, "disagree": 0, "too_close_to_tell": 1}, "on_each_pair's_order": {"agree": 111, "disagree": 1, "too_close_to_tell": 8}}, "rev-vdW-DF2 against r²SCAN+rVV10": {"on_each_member's_sign": {"agree": 15, "disagree": 0, "too_close_to_tell": 1}, "on_each_pair's_order": {"agree": 113, "disagree": 0, "too_close_to_tell": 7}, "mean_difference": 0.13, "mean_absolute_difference_as_percent_of_the_mean_size": 12.7, "mean_absolute_difference_in_changes_between_members_as_percent_of_their_mean_size": 9.4}, "PBE0-D3(BJ) against r²SCAN+rVV10": {"on_each_member's_sign": {"agree": 15, "disagree": 0, "too_close_to_tell": 1}, "on_each_pair's_order": {"agree": 113, "disagree": 0, "too_close_to_tell": 7}, "mean_difference": 0.0969, "mean_absolute_difference_as_percent_of_the_mean_size": 10.3, "mean_absolute_difference_in_changes_between_members_as_percent_of_their_mean_size": 11.7}, "r²SCAN against r²SCAN+rVV10": {"on_each_member's_sign": {"agree": 15, "disagree": 0, "too_close_to_tell": 1}, "on_each_pair's_order": {"agree": 112, "disagree": 0, "too_close_to_tell": 8}, "mean_difference": 0.275, "mean_absolute_difference_as_percent_of_the_mean_size": 26.9, "mean_absolute_difference_in_changes_between_members_as_percent_of_their_mean_size": 15.4}}}, {"quantity": "the barrier to diffusion, which is the highest energy on the lowest endless path minus the lowest site's, in eV", "methods_and_checks": ["Plane-wave PAW DFT in VASP 6.6.1, at Γ, as medians over up to five periodic amorphous cells of about 100 to 150 atoms, each with one whole, neutral molecule or atom of the gas. The cells were quenched by a learned potential, or built by bond switching with an assumed chemistry, and then relaxed by DFT. A learned potential proposed the sites and paths, with N₂ standing in for O₂ and NO, and r²SCAN+rVV10 converged those that decide. The other methods are single points at its structures, and r²SCAN alone lacks long-range dispersion. There is no zero-point or thermal term. Only the whole gas is followed. One that reacts with a film may be held more tightly, or pass through in another form, which these values leave out. r²SCAN+rVV10's medians, with zero-point energy, were compared with measurements by marks that were set beforehand. Plain, melt-quenched amorphous SiO₂ passes, against silica glass. For He, Ne, H₂, O₂, Ar and N₂ the barriers to diffusion are off by 0.11 eV (14%) on average, and the permeabilities, at 200 to 1,000 °C, by a factor of 5. With Kr too, the permeabilities' activation energies are off by 0.16 eV (19%). Ar's barriers are too high, and O₂'s and N₂'s too low. SiO₂ of ordinary density that was built by bond switching is too open: its permeabilities are about 30 times too high, and their activation energies just miss their mark of 25%. A looser set of four barriers to diffusion, whose real films may differ from these cells, is off by 44%, and misses its mark of 35%. He's in amorphous ZrSiO₄ is within 1%, and water's is too low by under 10% in SiO₂ and by about a quarter in porous SiCOH, but H₂'s in hydrogenated carbon is six times too high. Against membranes that probably have pores or defects, with no mark, the activation energies of He and H₂ in SiC:H are six to eight times too high, and in the most methylated SiCOH, He's is about 20% too high and CO₂'s a third of the measured one. So a deposited film may pass a gas far more easily than these cells do. No other member was checked."], "members": [{"member": "He", "note": "In 5 of 5 cells, r²SCAN+rVV10 gives 0.31, 0.30, 0.29, 0.31 and 0.26. Doubts: the film settled round the gas.", "r²SCAN+rVV10": 0.3, "rev-vdW-DF2": 0.37, "PBE0-D3(BJ)": 0.3, "r²SCAN": 0.3}, {"member": "Ne", "note": "In 5 of 5 cells, r²SCAN+rVV10 gives 0.52, 0.52, 0.54, 0.58 and 0.45. Doubts: the film settled round the gas.", "r²SCAN+rVV10": 0.52, "rev-vdW-DF2": 0.64, "PBE0-D3(BJ)": 0.58, "r²SCAN": 0.53}, {"member": "Ar", "note": "In 5 of 5 cells, r²SCAN+rVV10 gives 1.57, 1.41, 1.49, 1.76 and 1.48. Doubts: the film settled round the gas.", "r²SCAN+rVV10": 1.49, "rev-vdW-DF2": 1.6, "PBE0-D3(BJ)": 1.64, "r²SCAN": 1.51}, {"member": "Kr", "note": "In 5 of 5 cells, r²SCAN+rVV10 gives 2.25, 1.98, 1.93, 2.31 and 2.09. Doubts: the film settled round the gas.", "r²SCAN+rVV10": 2.09, "rev-vdW-DF2": 2.21, "PBE0-D3(BJ)": 2.2, "r²SCAN": 2.12}, {"member": "Xe", "note": "In 5 of 5 cells, r²SCAN+rVV10 gives 3.41, 2.50, 2.42, 2.96 and 2.93. Doubts: the film settled round the gas.", "r²SCAN+rVV10": 2.93, "rev-vdW-DF2": 2.85, "PBE0-D3(BJ)": 2.91, "r²SCAN": 2.95}, {"member": "H₂", "note": "In 5 of 5 cells, r²SCAN+rVV10 gives 0.46, 0.48, 0.53, 0.56 and 0.47. Doubts: the film settled round the gas.", "r²SCAN+rVV10": 0.48, "rev-vdW-DF2": 0.56, "PBE0-D3(BJ)": 0.49, "r²SCAN": 0.5}, {"member": "H₂O", "note": "In 5 of 5 cells, r²SCAN+rVV10 gives 1.18, 0.94, 1.34, 1.18 and 1.78. Doubts: a cell's value may be too low; a lower path may have been missed.", "r²SCAN+rVV10": 1.18, "rev-vdW-DF2": 1.19, "PBE0-D3(BJ)": 1.22, "r²SCAN": 1.17}, {"member": "NH₃", "note": "In 5 of 5 cells, r²SCAN+rVV10 gives 1.37, 1.29, 1.70, 1.41 and 2.33. Doubts: a cell's value may be too low; a lower path may have been missed; the film settled round the gas.", "r²SCAN+rVV10": 1.41, "rev-vdW-DF2": 1.47, "PBE0-D3(BJ)": 1.36, "r²SCAN": 1.39}, {"member": "CH₄", "note": "In 5 of 5 cells, r²SCAN+rVV10 gives 2.17, 1.73, 1.87, 2.15 and 1.90. Doubts: a lower path may have been missed; the film settled round the gas.", "r²SCAN+rVV10": 1.9, "rev-vdW-DF2": 2.07, "PBE0-D3(BJ)": 1.96, "r²SCAN": 1.94}, {"member": "CO", "note": "In 5 of 5 cells, r²SCAN+rVV10 gives 1.25, 1.16, 1.53, 1.29 and 1.40. Doubts: the film settled round the gas.", "r²SCAN+rVV10": 1.29, "rev-vdW-DF2": 1.43, "PBE0-D3(BJ)": 1.41, "r²SCAN": 1.34}, {"member": "N₂", "note": "In 5 of 5 cells, r²SCAN+rVV10 gives 1.32, 1.23, 1.40, 1.43 and 1.35.", "r²SCAN+rVV10": 1.35, "rev-vdW-DF2": 1.46, "PBE0-D3(BJ)": 1.42, "r²SCAN": 1.39}, {"member": "NO", "note": "In 5 of 5 cells, r²SCAN+rVV10 gives 1.06, 0.98, 1.27, 1.06 and 1.15. Doubts: the film settled round the gas.", "r²SCAN+rVV10": 1.06, "rev-vdW-DF2": 1.17, "PBE0-D3(BJ)": 1.19, "r²SCAN": 1.11}, {"member": "O₂", "note": "In 5 of 5 cells, r²SCAN+rVV10 gives 1.00, 0.86, 1.00, 1.05 and 0.92.", "r²SCAN+rVV10": 1.0, "rev-vdW-DF2": 1.09, "PBE0-D3(BJ)": 0.98, "r²SCAN": 1.01}, {"member": "HCl", "note": "In 5 of 5 cells, r²SCAN+rVV10 gives 1.82, 1.55, 2.55, 1.97 and 1.82. Doubts: the gas sometimes reacted with the film in DFT; the film settled round the gas.", "r²SCAN+rVV10": 1.82, "rev-vdW-DF2": 1.92, "PBE0-D3(BJ)": 1.88, "r²SCAN": 1.86}, {"member": "CO₂", "note": "In 5 of 5 cells, r²SCAN+rVV10 gives 1.43, 1.23, 1.48, 1.26 and 1.42. Doubts: the gas sometimes reacted with the film in the learned potential; the film settled round the gas.", "r²SCAN+rVV10": 1.42, "rev-vdW-DF2": 1.52, "PBE0-D3(BJ)": 1.5, "r²SCAN": 1.46}, {"member": "Cl₂", "note": "In 5 of 5 cells, r²SCAN+rVV10 gives 2.41, 2.03, 2.15, 2.34 and 2.34. Doubts: the gas sometimes reacted with the film in the learned potential; the film settled round the gas; a lower path may have been missed.", "r²SCAN+rVV10": 2.34, "rev-vdW-DF2": 2.37, "PBE0-D3(BJ)": 2.38, "r²SCAN": 2.38}], "agreement": {"margin": 0.05, "all methods but r²SCAN": {"on_each_member's_sign": {"agree": 16, "disagree": 0}, "on_each_pair's_order": {"agree": 114, "disagree": 1, "too_close_to_tell": 5}}, "all methods": {"on_each_member's_sign": {"agree": 16, "disagree": 0}, "on_each_pair's_order": {"agree": 113, "disagree": 1, "too_close_to_tell": 6}}, "rev-vdW-DF2 against r²SCAN+rVV10": {"on_each_member's_sign": {"agree": 16, "disagree": 0}, "on_each_pair's_order": {"agree": 114, "disagree": 0, "too_close_to_tell": 6}, "mean_difference": 0.0838, "mean_absolute_difference_as_percent_of_the_mean_size": 6.6, "mean_absolute_difference_in_changes_between_members_as_percent_of_their_mean_size": 7.7}, "PBE0-D3(BJ) against r²SCAN+rVV10": {"on_each_member's_sign": {"agree": 16, "disagree": 0}, "on_each_pair's_order": {"agree": 114, "disagree": 1, "too_close_to_tell": 5}, "mean_difference": 0.0525, "mean_absolute_difference_as_percent_of_the_mean_size": 4.5, "mean_absolute_difference_in_changes_between_members_as_percent_of_their_mean_size": 8.5}, "r²SCAN against r²SCAN+rVV10": {"on_each_member's_sign": {"agree": 16, "disagree": 0}, "on_each_pair's_order": {"agree": 114, "disagree": 0, "too_close_to_tell": 6}, "mean_difference": 0.0238, "mean_absolute_difference_as_percent_of_the_mean_size": 1.9, "mean_absolute_difference_in_changes_between_members_as_percent_of_their_mean_size": 3.0}}}]}